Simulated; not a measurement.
{"formula": "Pr3Zn11", "space_group": "Immm", "property": "orbital make-up of the electronic states", "method": {"name": "r²SCAN, with Löwdin's projections of the states", "program": "our DFT code", "known_error": "In our tests on 61 crystals, our DFT code and VASP agreed within 0.05 eV on a centre and 1 point on a share nine times in ten, but another choice of orbitals often changes a share by 10 to 60% of itself, and typically moves a centre by 0.1 eV, or by 0.3 for an early metal's d and 0.7 for a metal's p."}, "notes": ["Our DFT code projects the states on free atoms' orbitals, made orthogonal by Löwdin's method, and our own script averages over energy, so counts and shares are approximate.", "A shell's centre is the mean energy of the middle 80% of its filled states, over all its element's atoms, and its marks are the means around their 10% and 90% points. Its count includes its share of the bonds, so a formally empty shell has one too.", "In our tests against measurement (in arXiv:1505.05245 and arXiv:2007.11150), r²SCAN put the d states of Zn and Cd 1.6 to 3.2 eV too high.", "Energies are from the Fermi level, and states are counted down to −17 eV. A shell may have gaps between its marks, so its centre is a mean and needn't be a level. Weight in a distant band can pull a mark far out, and the centre too.", "Densities of states are of both spins, and are converged to about 5%, except beside narrow peaks and in dips. Those at the Fermi level are averaged over about 0.1 eV, so beside a steep edge they take in its tail.", "The d shell of Pr is wide enough to take in part of the neighbours' states, so its weight in the filled states and at the Fermi level can be too high.", "The remaining notes are on the crystal's structure and ground state.", "Pr is calculated as trivalent, with its 4f electrons held in the core, so their moment and levels are left out. Its PAW file is pslibrary's, regenerated with an added f projector that was set by agreement with VASP."], "caution": "Some of these results are doubtful; see the notes after them.", "structure": {"cell": {"a": 4.445, "b": 8.838, "c": 13.338}, "sites": [["Pr", "2a", 0, 0, 0], ["Pr", "4i", 0, 0, 0.2958], ["Zn", "2d", 0.5, 0, 0.5], ["Zn", "4h", 0, 0.1831, 0.5], ["Zn", "8l", 0, 0.2813, 0.1387], ["Zn", "8l", 0, 0.3588, 0.3439]], "relaxed_in": "r²SCAN", "starting_structure": "a calculated one from the Materials Project"}, "values": {"filled_shells": {"Pr 5d": {"electrons_per_atom": 3.1, "centre_eV": -2.04, "lower_mark_eV": -6.0, "upper_mark_eV": -0.2}, "Zn 3d": {"electrons_per_atom": 10.0, "centre_eV": -7.42, "lower_mark_eV": -7.9, "upper_mark_eV": -6.9}}, "states_at_the_fermi_level_per_eV_per_atom": 0.45, "mean_states_per_eV_per_atom_in_ranges_from_the_fermi_level": {"−1.5 to 0 eV": 0.49, "−0.3 to 0 eV": 0.52, "0 to 0.3 eV": 0.45, "0 to 1.5 eV": 0.37}, "shares_at_the_fermi_level_percent": {"Pr 5d": 52, "Zn 3d": 2, "the rest": 47}, "states_at_the_fermi_level_per_eV_per_atom_of_its_element": {"Pr 5d": 1.08, "Zn 3d": 0.009}}, "ground_state": {"method": "r²SCAN", "program": "our DFT code", "energy_above_hull_meV_per_atom": 18, "magnetic_order_without_4f_moments": "none"}, "notes_on_the_results": {"notes": ["Within 1.5 eV of the Fermi level the density of states, per eV and atom and averaged over about 0.1 eV, is highest (0.60) at −0.80 eV. It stays above half of that from −1.88 to +0.68 eV, which reaches beyond those 1.5 eV. Within 1.5 eV of the Fermi level it is lowest (0.29) at +0.75 eV.", "The rest of the states lies in shells that aren't named, such as most elements' outer s, or in no orbital, as between the atoms. At the Fermi level it is so large that the named shells are a poor description. Most metals' empty p shells aren't projected on, so their neighbours' counts and shares take in part of that weight."]}, "run_times": {"this_property": ["Our DFT code, r²SCAN single point with density of states (14 atoms, 9×9×9 k-mesh, 17×17×17 k-mesh for the density of states): 2.2 min on 16 vCPUs (AMD EPYC)."]}}